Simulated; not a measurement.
{"formula": "Ca3Au2Ge", "space_group": "Cmmm", "property": "band gap", "method": {"name": "HSE06, without phonons or spin–orbit coupling", "program": "dft", "known_error": "In our tests HSE06 closed several narrow gaps, of up to 0.3 eV, and an optical one of 0.75 eV. A zero can also be false where the real crystal has a lower symmetry."}, "values": {"band_gap_eV": 0.0, "band_gap_with_spin_orbit_eV": null}, "structure": {"cell": {"a": 5.013, "b": 15.043, "c": 7.488}, "sites": [["Ca", "4k", 0, 0, 0.2525], ["Ca", "8n", 0, 0.3326, 0.2513], ["Au", "2b", 0.5, 0, 0], ["Au", "2c", 0.5, 0, 0.5], ["Au", "4i", 0, 0.1648, 0], ["Ge", "4j", 0, 0.1661, 0.5]], "relaxed_in": "r²SCAN", "starting_structure": "a calculated one from the Alexandria database"}, "ground_state": {"method": "r²SCAN", "program": "dft", "energy_above_hull_meV_per_atom": 78, "band_gap_eV": 0.0, "band_gap_with_spin_orbit_eV": 0.0, "magnetic_order": "none"}, "notes_on_the_results": {"notes": ["HSE06 with spin–orbit coupling wasn't run, since so plain a metal would have no gap with it either."]}, "run_times": {"this_property": ["HSE06 single point with band energies (12 atoms, 48 k-points, bands at 8 k-points): 69 s on 16 vCPUs (Intel Xeon)."]}}